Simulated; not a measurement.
{"formula": "ZnGa6Sn2", "space_group": "C2/m", "property": "electric field gradients and quadrupole couplings", "method": {"name": "r²SCAN", "program": "dft", "known_error": "In our tests on 74 crystals, 83 quadrupole couplings of various elements lay typically 10% from the measured ones, and within 25% four times in five, though small ones can be far off."}, "notes": ["The gradients are for atoms at rest. Vzz is the tensor's principal value of largest size. A coupling is the size of eQVzz/h, for the isotope's tabulated quadrupole moment Q (Stone, IAEA, INDC(NDS)-0833, 2021). A site's number counts its element's sites in the structure's order.", "Spin–orbit coupling is left out, which can move the gradients at and beside Sn. In our tests it moved some heavy elements' by next to nothing, and Bi's in Bi₂Se₃ by over half.", "The remaining notes are on the crystal's structure and ground state.", "r²SCAN puts grey tin, the reference for Sn, about 0.1 eV per atom too far below white tin, the metal (against the real difference in Mehl et al., arXiv:2010.07168). So a metal's formation energy can be about 0.1 eV too high for each Sn atom, as our fit to measured intermetallics also finds, with a wide scatter. That changes its energy above the hull only where elemental Sn is a competing phase."], "caution": "Some of these results are doubtful; see the notes after them.", "values": {"sites": {"Zn": {"Vzz_1e21_V_per_m2": 1.28, "asymmetry": 0.55, "isotope": "67Zn", "quadrupole_coupling_size_MHz": 3.77, "highest_NQR_line_MHz": 1.07}, "Ga1": {"Vzz_1e21_V_per_m2": 2.07, "asymmetry": 0.3, "Vzz_axis": "at 85° to its shortest bond (to Zn)", "isotope": "69Ga", "quadrupole_coupling_size_MHz": 8.58, "highest_NQR_line_MHz": 4.35}, "Ga2": {"Vzz_1e21_V_per_m2": -4.78, "asymmetry": 0.44, "Vzz_axis": "towards a neighbouring Zn", "isotope": "69Ga", "quadrupole_coupling_size_MHz": 19.8, "highest_NQR_line_MHz": 10.2}, "Sn": {"Vzz_1e21_V_per_m2": -4.36, "asymmetry": 0.1}}}, "structure": {"cell": {"a": 13.092, "b": 6.931, "c": 4.369, "beta": 100.09}, "sites": [["Zn", "2a", 0, 0, 0], ["Ga", "4h", 0, 0.215, 0.5], ["Ga", "8j", 0.1585, 0.2237, 0.094], ["Sn", "4i", 0.3367, 0, 0.4227]], "relaxed_in": "r²SCAN", "starting_structure": "a calculated one from the Alexandria database"}, "ground_state": {"method": "r²SCAN", "program": "dft", "energy_above_hull_meV_per_atom": 136, "magnetic_order": "none"}, "notes_on_the_results": {"notes": ["By Löwdin's projections, Ga1's p orbital along the axis of Vzz holds 0.60 electrons, and the two across it 0.70 each on average; Ga2's p orbital along the axis of Vzz holds 0.75 electrons, and the two across it 0.59 each on average. These counts move charge from anions to cations, so they compare only between sites with like neighbours, and to about 0.03 electron. In our tests an imbalance of under 0.2 electron followed the gradient poorly.", "At Zn and Sn, a coarser mesh of k-points may change the gradient by up to a quarter, or by 0.04 × 10²¹ V/m² where it is small."]}, "run_times": {"this_property": ["r²SCAN single point with electric field gradients, 2 runs (9 atoms): 19 s (960 k-points) and 41 s (2,160 k-points) on 16 vCPUs (Intel Xeon).", "r²SCAN single point (9 atoms, 480 k-points): 16 s on 16 vCPUs (AMD EPYC).", "Together these used 20 vCPU-minutes."]}}